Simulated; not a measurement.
{"formula": "Li3Ni2H7", "space_group": "I4/mmm", "property": "orbital make-up of the electronic states", "method": {"name": "r²SCAN, with Löwdin's projections of the states", "program": "our DFT code", "known_error": "In our tests on 61 crystals, our DFT code and VASP agreed within 0.05 eV on a centre and 1 point on a share nine times in ten, but another choice of orbitals often changes a share by 10 to 60% of itself, and typically moves a centre by 0.1 eV, or by 0.3 for an early metal's d and 0.7 for a metal's p."}, "notes": ["Our DFT code projects the states on free atoms' orbitals, made orthogonal by Löwdin's method, and our own script averages over energy, so counts and shares are approximate.", "A shell's centre is the mean energy of the middle 80% of its filled states, over all its element's atoms, and its marks are the means around their 10% and 90% points. Its count includes its share of the bonds, so a formally empty shell has one too.", "Energies are from the Fermi level, and states are counted down to −12 eV. A shell may have gaps between its marks, so its centre is a mean and needn't be a level. Weight in a distant band can pull a mark far out, and the centre too.", "Densities of states are of both spins, and are converged to about 5%, except beside narrow peaks and in dips. Those at the Fermi level are averaged over about 0.1 eV, so beside a steep edge they take in its tail.", "The rest of the states lies in shells that aren't named, such as most elements' outer s, or in no orbital, as between the atoms. Most metals' empty p shells aren't projected on, so their neighbours' counts and shares take in part of that weight.", "The remaining notes are on the crystal's structure and ground state.", "r²SCAN can give a metal moments that are too large, or that the real one lacks, and can choose the wrong order."], "caution": "The crystal's structure or ground state is in some doubt; see the notes after the results.", "structure": {"cell": {"a": 3.245, "c": 16.255}, "sites": [["Li", "2a", 0, 0, 0], ["Li", "4e", 0, 0, 0.182], ["Ni", "4e", 0, 0, 0.4002], ["H", "2b", 0, 0, 0.5], ["H", "4e", 0, 0, 0.3022], ["H", "8g", 0, 0.5, 0.0969]], "relaxed_in": "r²SCAN", "starting_structure": "a calculated one from the Alexandria database"}, "values": {"filled_shells": {"Ni 3d": {"electrons_per_atom": 8.8, "centre_eV": -2.67, "lower_mark_eV": -5.3, "upper_mark_eV": -1.4}, "H 1s": {"electrons_per_atom": 1.4, "centre_eV": -5.48, "lower_mark_eV": -8.4, "upper_mark_eV": -2.4}}, "states_at_the_fermi_level_per_eV_per_atom": 0.036, "mean_states_per_eV_per_atom_in_ranges_from_the_fermi_level": {"−1.5 to 0 eV": 0.17, "−0.3 to 0 eV": 0.13, "0 to 0.3 eV": 0.014, "0 to 1.5 eV": 0.09}, "shares_at_the_fermi_level_percent": {"Ni 3d": 49, "H 1s": 40, "the rest": 11}, "states_at_the_fermi_level_per_eV_per_atom_of_its_element": {"Ni 3d": 0.11, "H 1s": 0.025}}, "ground_state": {"method": "r²SCAN", "program": "our DFT code", "energy_above_hull_meV_per_atom": 0, "magnetic_order": "antiferromagnetic"}, "notes_on_the_results": {"notes": ["Within 1.5 eV of the Fermi level the density of states, per eV and atom and averaged over about 0.1 eV, is highest (0.21) at −0.80 eV. It stays above half of that from −1.88 to −0.08 eV, which reaches beyond those 1.5 eV. Within 1.5 eV of the Fermi level it is lowest (0.014) at +0.15 eV.", "The remaining notes are on the crystal's structure and ground state.", "The ground state's bands, in r²SCAN, touch or overlap only slightly, and that functional can close a real gap."]}, "run_times": {"this_property": ["Our DFT code, r²SCAN single point with density of states (24 atoms, 8×8×8 k-mesh, 3,150-point k-mesh for the density of states, spin-polarised): 36 s on 16 vCPUs (AMD EPYC)."]}}